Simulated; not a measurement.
{"formula": "ZrTiPd2", "space_group": "P2_1/m", "property": "Bader charges", "method": {"name": "r²SCAN, with Bader's analysis of the density", "program": "our DFT code", "known_error": "In our tests on over 100 crystals, our DFT code's and VASP's mean charges of an element differed by 0.01 e in the median, and by about 0.3 e at most, in perchlorates, where our DFT code's match a calculation with all the electrons."}, "notes": ["A Bader charge is not an oxidation state: in a salt it's usually smaller, and in an alloy it also counts how the atoms share the space.", "Our own script averages the atoms' charges, and gives any maximum of the density on a bond between two like atoms of a non-metal or metalloid to those atoms.", "Electrons between the atoms, as in an electride, count as an atom's unless the density has a maximum there.", "The remaining notes are on the crystal's structure and ground state.", "r²SCAN can give a metal moments that are too large, or that the real one lacks, and can choose the wrong order."], "values": {"mean_charges_e": {"Zr": 1.5, "Ti": 1.23, "Pd": -1.36}, "mean_basin_volumes_Å3": {"Zr": 14.2, "Ti": 11.4, "Pd": 21.2}}, "structure": {"cell": {"a": 5.613, "b": 4.65, "c": 5.813, "beta": 116.18}, "sites": [["Zr", "2e", 0.2012, 0.25, 0.3819], ["Ti", "2e", 0.2097, 0.25, 0.8876], ["Pd", "2e", 0.6758, 0.25, 0.3207], ["Pd", "2e", 0.6874, 0.25, 0.8415]], "relaxed_in": "r²SCAN", "starting_structure": "a calculated one from the Alexandria database"}, "ground_state": {"method": "r²SCAN", "program": "our DFT code", "energy_above_hull_meV_per_atom": 53, "magnetic_order": "antiferromagnetic"}, "notes_on_the_results": {"notes": ["The remaining notes are on the crystal's structure and ground state.", "The crystal's relaxation began in space group Cmcm with 8 atoms in the primitive cell, and didn't keep that symmetry."]}, "run_times": {"this_property": ["Our DFT code, r²SCAN single point with Bader charges (16 atoms, 384 k-points, spin-polarised): 2.3 min on 16 vCPUs (AMD EPYC)."]}}